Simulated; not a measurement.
{"material": "amorphous Al₁O₁.₀₉N₀.₂₇ on monolayer WSe₂", "family": "amorphous insulators on monolayer channels", "design": {"channel": "WSe2", "host": "Al", "guest": null, "share": 0.3, "nitrogen": 0.2}, "what": "one periodic stack of amorphous Al₁O₁.₀₉N₀.₂₇ and monolayer WSe₂, with two interfaces", "formula": "Al64W12H8N18O73Se24", "method": "A stack is periodic, with one perfect trigonal prismatic sheet of 12 formula units between the two faces of a film of the insulator. The film was melted and quenched alone by the learned potential PET-MAD, with every mass set to 25 u, and four hydrogens on each face, which extra anions balance (two H₂O in an oxide). Restraints kept it within 21 Å, the anions apart, and each hydrogen on an anion near its face. That potential, with D3's dispersion, laid the sheet on the film and set the stack's height. Then r²SCAN+rVV10 relaxed its atoms for up to about eight steps at Γ, and r²SCAN at one other k-point lined up the sheet and the film's middle by the potentials at their atoms. The insulator's edges are medians over 6 cells of the glass alone, which PET-MAD quenched and r²SCAN relaxed. They are from PBE0 with 1/ε∞ of exact exchange, in one snapshot of PET-MAD's zero-point and 300 K vibrations. The sheet is cut from the 2H crystal, as r²SCAN+rVV10 relaxes that. Its edges are the free sheet's in HSE06, each moved as spin–orbit coupling moves r²SCAN's. The code is our DFT code, but for the crystal, the spin–orbit shifts and the glass's ε∞, which are VASP's.", "check_against_measurements": {"summary": "This method failed its check, against 20 barriers for holes by photoemission on MoS₂ and WS₂ of one or more layers. A change of insulator was 1.31 eV off (root mean square), where 0.5 was allowed and predicting no change gives 1.28. The values were 1.0 eV off, and the worst, one each of TiO₂ and ZnO, 2.5 eV. Three changes of channel on silica were 0.95 eV off, against 0.57. Six conduction edges by internal photoemission were from 0.4 eV too low to 1.4 eV too high. These figures are from before hydrogen was tethered to the anions in the melt. The channel's gap, which the barrier for electrons subtracts, is unchecked, as are the density, the permittivity and the bonds.", "properties": {}}, "caveats": ["The barriers rest on the dipoles of the film's faces, which the potential and the assumed amount of hydrogen set, and the standard errors leave that out. The potential feels no long-range field, and nothing keeps a film unpolarised. So a stack's barriers are for the film's middle, between faces whose own can differ by 2 eV. An insulator that is grown on a sheet may meet it quite differently, and its screening of the sheet's gap isn't included.", "A stack has a gap if r²SCAN gives it over 0.3 eV at its one k-point. The others are averaged in, and the mean is unsound if they are the majority.", "By our own rule, a cell is partly crystallised if its cations' strongest Bragg peak is over half a perfect crystal's. Glassy ones have 0.15 to 0.4 of it, and some lie between.", "The hybrid's gaps of these glasses can miss those of real films by about 2 eV either way. Silica's is 9.9 eV against a measured 8.9 (Afanas'ev and Stesmans, 2000).", "The quick quench leaves defects in some films, such as molecules of water, or silicon with under four anions."], "this_stack": {"electron_barrier_ev": 0.716, "hole_barrier_ev": 3.449, "r2scan_gap_at_one_k_point_ev": 2.289}, "mean_of_all_stacks": {"electron_barrier_ev": 1.09, "hole_barrier_ev": 3.073, "percent_with_a_gap": 100.0}, "partly_crystallised": false, "strongest_bragg_peak_of_the_cations": 0.202, "closest_pair_across_without_hydrogen": {"atoms": "Se–Al", "angstrom": 3.07}, "hydrogens_on_no_anion": 0, "oxygens_with_two_or_more_hydrogens": 0, "quench_ps": 14.4, "structure_from_learned_potential": {"lattice_angstrom": [[11.424, 0.0, 0.0], [-5.712, 9.894, 0.0], [0.0, 0.0, 25.963]], "sites_fractional": [["W", 0.1697, 0.6429, 0.0764], ["Se", 0.8363, 0.3092, 0.0121], ["Se", 0.8364, 0.3082, 0.1394], ["W", 0.3364, 0.9754, 0.0763], ["Se", 0.0031, 0.6422, 0.0121], ["Se", 0.0028, 0.6425, 0.1405], ["W", 0.1707, 0.1416, 0.0757], ["Se", 0.836, 0.807, 0.0122], ["Se", 0.8369, 0.8093, 0.141], ["W", 0.3363, 0.4752, 0.0767], ["Se", 0.0033, 0.1415, 0.0117], ["Se", 0.0031, 0.1399, 0.1386], ["W", 0.5031, 0.8095, 0.0769], ["Se", 0.1707, 0.4762, 0.012], ["Se", 0.1696, 0.4763, 0.1399], ["W", 0.5031, 0.3086, 0.0762], ["Se", 0.1699, 0.9745, 0.0121], ["Se", 0.1698, 0.9753, 0.1405], ["W", 0.6706, 0.6418, 0.0773], ["Se", 0.337, 0.3097, 0.012], ["Se", 0.336, 0.3079, 0.1401], ["W", 0.8357, 0.9739, 0.0756], ["Se", 0.5043, 0.6425, 0.0142], ["Se", 0.503, 0.6424, 0.1411], ["W", 0.6689, 0.1417, 0.0761], ["Se", 0.3373, 0.809, 0.0123], ["Se", 0.3358, 0.8092, 0.1408], ["W", 0.8363, 0.4763, 0.0764], ["Se", 0.503, 0.1422, 0.0119], ["Se", 0.503, 0.1418, 0.1401], ["W", 0.0028, 0.8084, 0.0765], ["Se", 0.6701, 0.476, 0.0123], ["Se", 0.6695, 0.4741, 0.1407], ["W", 0.0037, 0.3088, 0.0755], ["Se", 0.6689, 0.9756, 0.0123], ["Se", 0.6708, 0.9758, 0.14], ["O", 0.1774, 0.9311, 0.4905], ["O", 0.0022, 0.9001, 0.7511], ["Al", 0.3754, 0.0175, 0.3454], ["O", 0.2963, 0.6669, 0.3896], ["O", 0.7433, 0.5821, 0.2598], ["O", 0.0839, 0.4184, 0.3242], ["Al", 0.0358, 0.5922, 0.7242], ["Al", 0.8933, 0.7325, 0.7723], ["N", 0.6148, 0.9106, 0.4701], ["O", 0.5319, 0.972, 0.7572], ["Al", 0.9668, 0.7162, 0.3908], ["Al", 0.3356, 0.3648, 0.7851], ["Al", 0.5797, 0.8501, 0.7764], ["N", 0.9636, 0.1505, 0.743], ["O", 0.465, 0.9669, 0.6553], ["Al", 0.1953, 0.801, 0.5283], ["Al", 0.067, 0.9684, 0.4534], ["O", 0.1474, 0.6534, 0.4889], ["O", 0.0353, 0.1016, 0.3172], ["O", 0.0077, 0.4382, 0.6964], ["O", 0.5183, 0.1806, 0.7018], ["Al", 0.5616, 0.7249, 0.4608], ["N", 0.9925, 0.2896, 0.2446], ["N", 0.3904, 0.4639, 0.5821], ["Al", 0.3965, 0.6494, 0.8447], ["Al", 0.3701, 0.8036, 0.6284], ["Al", 0.6098, 0.3538, 0.7192], ["N", 0.0951, 0.1503, 0.5744], ["O", 0.8512, 0.9382, 0.6514], ["O", 0.8061, 0.6485, 0.3593], ["O", 0.7324, 0.9465, 0.8122], ["Al", 0.6383, 0.2456, 0.8235], ["N", 0.5603, 0.8971, 0.3547], ["Al", 0.0187, 0.024, 0.621], ["Al", 0.7595, 0.2044, 0.505], ["Al", 0.8902, 0.2877, 0.7367], ["O", 0.5899, 0.6639, 0.3983], ["O", 0.2223, 0.406, 0.7442], ["N", 0.9815, 0.6365, 0.7869], ["N", 0.3287, 0.6414, 0.6546], ["O", 0.1285, 0.1513, 0.456], ["Al", 0.551, 0.4684, 0.6065], ["O", 0.7922, 0.1107, 0.3098], ["Al", 0.7235, 0.0329, 0.8704], ["Al", 0.8033, 0.9962, 0.4599], ["Al", 0.622, 0.6077, 0.7756], ["O", 0.3896, 0.1355, 0.6018], ["Al", 0.1659, 0.4766, 0.8001], ["O", 0.0654, 0.6541, 0.3615], ["N", 0.1303, 0.4243, 0.4341], ["Al", 0.3787, 0.7704, 0.3385], ["O", 0.4612, 0.8267, 0.8329], ["O", 0.0631, 0.9078, 0.3915], ["O", 0.7516, 0.6754, 0.7249], ["O", 0.3718, 0.3881, 0.4678], ["Al", 0.381, 0.2925, 0.3167], ["O", 0.0053, 0.6817, 0.5565], ["Al", 0.5137, 0.1986, 0.5568], ["Al", 0.3372, 0.4768, 0.5168], ["Al", 0.7636, 0.3623, 0.4333], ["O", 0.5557, 0.1203, 0.3457], ["O", 0.6108, 0.0902, 0.8539], ["N", 0.8944, 0.1646, 0.496], ["O", 0.8101, 0.3701, 0.2724], ["Al", 0.0155, 0.1103, 0.5142], ["O", 0.1602, 0.3999, 0.5352], ["Al", 0.8227, 0.7454, 0.4896], ["O", 0.2657, 0.9893, 0.7101], ["Al", 0.6112, 0.7711, 0.3437], ["O", 0.457, 0.678, 0.3049], ["O", 0.1182, 0.0897, 0.6772], ["O", 0.3909, 0.6324, 0.4855], ["Al", 0.0947, 0.9235, 0.6934], ["Al", 0.8587, 0.0127, 0.3322], ["Al", 0.5872, 0.0711, 0.7027], ["O", 0.395, 0.9885, 0.4136], ["N", 0.2245, 0.1787, 0.7751], ["O", 0.6112, 0.654, 0.6288], ["N", 0.8688, 0.1744, 0.8966], ["Al", 0.1348, 0.2313, 0.7113], ["O", 0.6741, 0.1797, 0.4435], ["O", 0.6322, 0.094, 0.2414], ["Al", 0.034, 0.0619, 0.7869], ["N", 0.9122, 0.9282, 0.492], ["Al", 0.3498, 0.0171, 0.473], ["O", 0.4926, 0.6608, 0.8987], ["O", 0.6708, 0.8657, 0.7154], ["Al", 0.9618, 0.581, 0.4999], ["Al", 0.1057, 0.9905, 0.3279], ["O", 0.3042, 0.4609, 0.8319], ["Al", 0.8709, 0.4542, 0.8097], ["Al", 0.0161, 0.3526, 0.4899], ["O", 0.8324, 0.9877, 0.3964], ["O", 0.9851, 0.3878, 0.7975], ["Al", 0.0532, 0.4899, 0.3784], ["O", 0.5135, 0.671, 0.7859], ["O", 0.4885, 0.8028, 0.5805], ["O", 0.5771, 0.3823, 0.5507], ["O", 0.5164, 0.4278, 0.7665], ["Al", 0.0635, 0.7459, 0.6169], ["O", 0.0419, 0.8838, 0.6266], ["O", 0.6385, 0.4226, 0.4364], ["O", 0.7658, 0.8367, 0.3084], ["O", 0.195, 0.6242, 0.7502], ["Al", 0.6091, 0.0331, 0.3047], ["N", 0.8715, 0.3942, 0.4971], ["O", 0.2328, 0.8072, 0.5977], ["Al", 0.1987, 0.4978, 0.689], ["Al", 0.8049, 0.8644, 0.8486], ["O", 0.7618, 0.1439, 0.6934], ["O", 0.72, 0.8836, 0.9039], ["O", 0.0873, 0.6153, 0.2553], ["Al", 0.5105, 0.3627, 0.4847], ["Al", 0.7206, 0.7703, 0.6751], ["Al", 0.1965, 0.325, 0.5921], ["Al", 0.1186, 0.2866, 0.3025], ["Al", 0.4566, 0.9768, 0.818], ["Al", 0.1269, 0.7492, 0.2972], ["N", 0.7431, 0.336, 0.759], ["N", 0.0245, 0.8336, 0.2922], ["Al", 0.8021, 0.2103, 0.2546], ["Al", 0.8415, 0.7284, 0.2946], ["O", 0.5072, 0.2857, 0.2623], ["O", 0.2595, 0.3186, 0.3587], ["O", 0.6169, 0.1162, 0.5475], ["O", 0.2171, 0.6195, 0.8447], ["O", 0.7649, 0.706, 0.8198], ["Al", 0.6457, 0.5399, 0.3862], ["Al", 0.451, 0.638, 0.6107], ["Al", 0.3003, 0.0654, 0.775], ["Al", 0.1774, 0.7218, 0.8048], ["Al", 0.2472, 0.6082, 0.4497], ["O", 0.1626, 0.3422, 0.6562], ["O", 0.4425, 0.1847, 0.4933], ["O", 0.7542, 0.3849, 0.8592], ["Al", 0.2165, 0.3159, 0.4235], ["O", 0.29, 0.1089, 0.3309], ["O", 0.5535, 0.4213, 0.3371], ["Al", 0.8214, 0.0281, 0.7032], ["O", 0.2771, 0.3225, 0.2678], ["Al", 0.5333, 0.926, 0.53], ["Al", 0.9999, 0.45, 0.2701], ["Al", 0.5714, 0.0215, 0.407], ["O", 0.9736, 0.9774, 0.8442], ["O", 0.2703, 0.9021, 0.8073], ["O", 0.4603, 0.1445, 0.8061], ["Al", 0.6761, 0.4187, 0.2812], ["N", 0.9079, 0.671, 0.4577], ["Al", 0.3866, 0.0703, 0.6601], ["N", 0.3087, 0.8639, 0.3087], ["O", 0.8785, 0.4133, 0.386], ["O", 0.65, 0.6661, 0.4984], ["O", 0.3755, 0.9085, 0.5142], ["O", 0.6049, 0.4231, 0.6608], ["O", 0.0431, 0.7149, 0.683], ["H", 0.2866, 0.3139, 0.2311], ["H", 0.4968, 0.2067, 0.2444], ["H", 0.4101, 0.5839, 0.2957], ["H", 0.021, 0.2851, 0.208], ["H", 0.4718, 0.581, 0.9179], ["H", 0.9564, 0.1766, 0.9039], ["H", 0.6293, 0.7991, 0.9087], ["H", 0.8835, 0.2688, 0.8929]]}, "structure_after_r2scan": {"lattice_angstrom": [[11.424, 0.0, 0.0], [-5.712, 9.894, 0.0], [0.0, 0.0, 25.963]], "sites_fractional": [["W", 0.1334, 0.5966, 0.0761], ["Se", 0.7997, 0.2616, 0.0126], ["Se", 0.8008, 0.262, 0.1403], ["W", 0.3002, 0.9284, 0.0767], ["Se", 0.9664, 0.5955, 0.0118], ["Se", 0.9669, 0.5955, 0.1411], ["W", 0.1334, 0.0938, 0.0764], ["Se", 0.7999, 0.761, 0.0125], ["Se", 0.801, 0.7624, 0.1416], ["W", 0.3004, 0.4278, 0.0766], ["Se", 0.9667, 0.0939, 0.0122], ["Se", 0.9666, 0.0936, 0.1405], ["W", 0.4666, 0.7623, 0.0773], ["Se", 0.1341, 0.429, 0.0119], ["Se", 0.1359, 0.4317, 0.1395], ["W", 0.4678, 0.2618, 0.0767], ["Se", 0.1336, 0.9278, 0.0121], ["Se", 0.1337, 0.9279, 0.1413], ["W", 0.635, 0.5947, 0.0775], ["Se", 0.3004, 0.2611, 0.0123], ["Se", 0.3002, 0.2609, 0.1406], ["W", 0.7991, 0.9275, 0.0765], ["Se", 0.468, 0.5946, 0.0143], ["Se", 0.4671, 0.5948, 0.1415], ["W", 0.6328, 0.0945, 0.0772], ["Se", 0.3013, 0.7625, 0.0121], ["Se", 0.2993, 0.7618, 0.1414], ["W", 0.8006, 0.4295, 0.0765], ["Se", 0.4673, 0.0951, 0.0123], ["Se", 0.4664, 0.0946, 0.1414], ["W", 0.967, 0.7618, 0.0768], ["Se", 0.6339, 0.4289, 0.0123], ["Se", 0.6343, 0.4277, 0.1414], ["W", 0.9678, 0.2618, 0.0762], ["Se", 0.6321, 0.9286, 0.0128], ["Se", 0.6334, 0.9282, 0.1416], ["O", 0.1854, 0.9405, 0.4909], ["O", 0.0135, 0.9132, 0.7506], ["Al", 0.3765, 0.0246, 0.3448], ["O", 0.2755, 0.6623, 0.3874], ["O", 0.7421, 0.588, 0.2593], ["O", 0.0929, 0.4305, 0.3229], ["Al", 0.0445, 0.6018, 0.7241], ["Al", 0.9055, 0.746, 0.7723], ["N", 0.6243, 0.9202, 0.4711], ["O", 0.5449, 0.9856, 0.7569], ["Al", 0.9708, 0.7271, 0.3891], ["Al", 0.3471, 0.3778, 0.7859], ["Al", 0.5914, 0.8628, 0.7764], ["N", 0.9752, 0.1643, 0.743], ["O", 0.4746, 0.9777, 0.6551], ["Al", 0.2035, 0.811, 0.5282], ["Al", 0.0745, 0.9766, 0.4533], ["O", 0.156, 0.6627, 0.4894], ["O", 0.0357, 0.1095, 0.3176], ["O", 0.0193, 0.4489, 0.6963], ["O", 0.5318, 0.1932, 0.7011], ["Al", 0.573, 0.7357, 0.4614], ["N", 0.9873, 0.2911, 0.2463], ["N", 0.401, 0.4751, 0.5815], ["Al", 0.409, 0.6634, 0.8455], ["Al", 0.3791, 0.8141, 0.6284], ["Al", 0.6232, 0.3664, 0.7188], ["N", 0.1049, 0.1632, 0.5743], ["O", 0.8626, 0.9502, 0.6514], ["O", 0.8086, 0.6573, 0.3587], ["O", 0.7456, 0.9582, 0.8116], ["Al", 0.6504, 0.2593, 0.8233], ["N", 0.5558, 0.8983, 0.3566], ["Al", 0.0302, 0.0367, 0.6209], ["Al", 0.7684, 0.2141, 0.504], ["Al", 0.9022, 0.2998, 0.7371], ["O", 0.5925, 0.6694, 0.3987], ["O", 0.2338, 0.4186, 0.745], ["N", 0.9937, 0.65, 0.7872], ["N", 0.3402, 0.6525, 0.6544], ["O", 0.138, 0.1599, 0.4559], ["Al", 0.5616, 0.4801, 0.6056], ["O", 0.7866, 0.1115, 0.3116], ["Al", 0.7409, 0.0496, 0.8693], ["Al", 0.8121, 0.0055, 0.4603], ["Al", 0.6338, 0.6204, 0.7757], ["O", 0.4003, 0.1481, 0.602], ["Al", 0.1782, 0.4897, 0.8008], ["O", 0.0662, 0.6669, 0.3576], ["N", 0.1422, 0.4317, 0.4352], ["Al", 0.3744, 0.7733, 0.3386], ["O", 0.4738, 0.8401, 0.8322], ["O", 0.0686, 0.9179, 0.391], ["O", 0.7629, 0.6884, 0.7246], ["O", 0.3819, 0.3968, 0.4679], ["Al", 0.3825, 0.2996, 0.3158], ["O", 0.0111, 0.692, 0.5564], ["Al", 0.5237, 0.2099, 0.5567], ["Al", 0.3452, 0.486, 0.516], ["Al", 0.7775, 0.3747, 0.4324], ["O", 0.5572, 0.1247, 0.3448], ["O", 0.6258, 0.104, 0.8527], ["N", 0.9039, 0.1748, 0.4954], ["O", 0.8082, 0.3749, 0.2733], ["Al", 0.026, 0.1215, 0.5139], ["O", 0.1692, 0.4132, 0.5363], ["Al", 0.8334, 0.7556, 0.4903], ["O", 0.2774, 0.0034, 0.7102], ["Al", 0.6098, 0.7751, 0.3438], ["O", 0.453, 0.6802, 0.3068], ["O", 0.1299, 0.1033, 0.6771], ["O", 0.4008, 0.6425, 0.4841], ["Al", 0.1066, 0.9375, 0.6933], ["Al", 0.859, 0.0177, 0.3324], ["Al", 0.5988, 0.0822, 0.702], ["O", 0.3993, 0.9981, 0.4135], ["N", 0.2354, 0.192, 0.7753], ["O", 0.6232, 0.6664, 0.6276], ["N", 0.8902, 0.1931, 0.8921], ["Al", 0.1467, 0.2444, 0.7115], ["O", 0.6844, 0.191, 0.442], ["O", 0.6308, 0.0954, 0.2413], ["Al", 0.0449, 0.0758, 0.7873], ["N", 0.9215, 0.9386, 0.4927], ["Al", 0.3574, 0.0273, 0.4733], ["O", 0.5086, 0.6801, 0.8989], ["O", 0.6812, 0.8778, 0.7149], ["Al", 0.9698, 0.5914, 0.4993], ["Al", 0.1076, 0.9996, 0.3271], ["O", 0.3169, 0.4749, 0.8325], ["Al", 0.883, 0.4678, 0.8105], ["Al", 0.0252, 0.3629, 0.4899], ["O", 0.8361, 0.9907, 0.3968], ["O", 0.9976, 0.4026, 0.7972], ["Al", 0.0765, 0.5141, 0.3769], ["O", 0.5258, 0.6837, 0.7859], ["O", 0.4983, 0.8145, 0.5806], ["O", 0.5883, 0.3935, 0.5502], ["O", 0.5279, 0.4406, 0.7666], ["Al", 0.0712, 0.7561, 0.6168], ["O", 0.0544, 0.8968, 0.6267], ["O", 0.6484, 0.4316, 0.4355], ["O", 0.7636, 0.8423, 0.308], ["O", 0.2052, 0.636, 0.7497], ["Al", 0.6033, 0.0306, 0.3037], ["N", 0.8799, 0.4039, 0.4973], ["O", 0.2404, 0.8153, 0.5974], ["Al", 0.2108, 0.5111, 0.6898], ["Al", 0.8174, 0.8763, 0.8491], ["O", 0.7733, 0.1561, 0.6932], ["O", 0.7355, 0.9014, 0.9037], ["O", 0.086, 0.6209, 0.2539], ["Al", 0.521, 0.3726, 0.4842], ["Al", 0.7315, 0.7823, 0.6746], ["Al", 0.2066, 0.3377, 0.5923], ["Al", 0.1182, 0.2932, 0.3015], ["Al", 0.4698, 0.9903, 0.8177], ["Al", 0.1271, 0.7581, 0.2943], ["N", 0.7567, 0.3508, 0.7588], ["N", 0.0245, 0.8431, 0.2912], ["Al", 0.7984, 0.2136, 0.2567], ["Al", 0.8416, 0.7355, 0.2934], ["O", 0.5061, 0.291, 0.2621], ["O", 0.2654, 0.3265, 0.3587], ["O", 0.6261, 0.1272, 0.547], ["O", 0.23, 0.6337, 0.8443], ["O", 0.7767, 0.718, 0.8197], ["Al", 0.6495, 0.5465, 0.3856], ["Al", 0.4616, 0.6494, 0.6102], ["Al", 0.3118, 0.0786, 0.7754], ["Al", 0.1894, 0.7347, 0.8043], ["Al", 0.2541, 0.6147, 0.4506], ["O", 0.1763, 0.3558, 0.6567], ["O", 0.4522, 0.1949, 0.4934], ["O", 0.7643, 0.3987, 0.8591], ["Al", 0.2248, 0.3242, 0.4234], ["O", 0.2918, 0.1159, 0.3302], ["O", 0.5558, 0.4272, 0.3369], ["Al", 0.8329, 0.0405, 0.7033], ["O", 0.2763, 0.3278, 0.2674], ["Al", 0.5423, 0.9369, 0.5301], ["Al", 0.9992, 0.4557, 0.2702], ["Al", 0.5771, 0.0344, 0.4053], ["O", 0.9863, 0.9881, 0.8441], ["O", 0.283, 0.9153, 0.8068], ["O", 0.4726, 0.1579, 0.8061], ["Al", 0.6753, 0.4245, 0.2804], ["N", 0.9184, 0.6834, 0.4569], ["Al", 0.3983, 0.0829, 0.6603], ["N", 0.3105, 0.871, 0.3077], ["O", 0.9004, 0.429, 0.3882], ["O", 0.6606, 0.6764, 0.4991], ["O", 0.3842, 0.9191, 0.5143], ["O", 0.6134, 0.4346, 0.6604], ["O", 0.0527, 0.7252, 0.683], ["H", 0.2836, 0.3166, 0.2307], ["H", 0.4943, 0.2112, 0.2444], ["H", 0.4063, 0.5879, 0.2952], ["H", 0.0103, 0.2789, 0.2098], ["H", 0.4866, 0.6071, 0.9224], ["H", 0.9706, 0.1918, 0.9074], ["H", 0.6438, 0.8179, 0.9085], ["H", 0.8973, 0.2842, 0.8968]]}, "definitions": "The barrier for holes is the channel's valence edge less the insulator's, and that for electrons is the insulator's conduction edge less the channel's. By our own rule, the glass's valence edge passes over one filled level for every 20 anions, which in oxides usually puts it 0.2 to 0.7 eV under the highest, and with nitrogen can put it further. Its conduction edge passes over up to as many empty levels that are spread over fewer than ten atoms.", "run_times": ["r²SCAN and HSE06 on the channel in our DFT code, 2 runs (3 to 12 atoms): 24 to 45 s each on 16 vCPUs (AMD EPYC, Intel Xeon).", "melt, quench and vibrations of the glass with PET-MAD, 6 runs (130 atoms): 1,934 to 3,005 s each on 4 vCPUs (AMD EPYC).", "r²SCAN relaxation of the glass in our DFT code, 6 runs (130 atoms): 76 to 394 s each on 16 vCPUs (AMD EPYC, Intel Xeon).", "levels of the glass in our DFT code, once with HSE06 and twice with dielectric-dependent PBE0, 6 runs (130 atoms): 138 to 437 s each on 16 vCPUs (AMD EPYC, Intel Xeon).", "melt and quench of the film with PET-MAD, 16 runs (163 atoms): 1,079 to 4,240 s each on 4 vCPUs (AMD EPYC, Intel Xeon).", "relaxation of the sheet on the film with PET-MAD and D3, 16 runs (199 atoms): 601 to 981 s each on 4 vCPUs (AMD EPYC).", "r²SCAN+rVV10 relaxation of the stack in our DFT code, 16 runs (199 atoms): 67 to 233 s each on 16 vCPUs (AMD EPYC, Intel Xeon)."]}